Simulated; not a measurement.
{"formula": "La2Ir2Zn", "space_group": "C2/c", "property": "electric field gradients and quadrupole couplings", "method": {"name": "r²SCAN", "program": "dft", "known_error": "These runs use's own PAW data, which differ from the ground state's."}, "notes": ["The gradients are for atoms at rest. Vzz is the tensor's principal value of largest size. A coupling is the size of eQVzz/h, for the isotope's tabulated quadrupole moment Q (Stone, IAEA, INDC(NDS)-0833, 2021).", "Spin–orbit coupling is left out, which can move the gradients at and beside Ir. In our tests it moved some heavy elements' by next to nothing, and Bi's in Bi₂Se₃ by over half."], "caution": "Some of these results are doubtful; see the notes after them.", "structure": {"cell": {"a": 10.095, "b": 5.631, "c": 8.184, "beta": 107.34}, "sites": [["La", "8f", 0.1461, 0.1513, 0.1478], ["Ir", "8f", 0.1347, 0.3495, 0.5221], ["Zn", "4e", 0, 0.6202, 0.25]], "relaxed_in": "r²SCAN", "starting_structure": "a calculated one from the Open Quantum Materials Database"}, "values": {"sites": {"La": {"Vzz_1e21_V_per_m2": 12.6, "asymmetry": 0.82, "isotope": "139La", "quadrupole_coupling_size_MHz": 62.8, "highest_NQR_line_MHz": 12.5}, "Ir": {"Vzz_1e21_V_per_m2": -35.4, "asymmetry": 0.91, "Vzz_axis": "at 25° to its shortest bond (to Zn)", "isotope": "191Ir", "quadrupole_coupling_size_MHz": 698, "highest_NQR_line_MHz": 395}, "Zn": {"Vzz_1e21_V_per_m2": -8.43, "asymmetry": 0.33, "isotope": "67Zn", "quadrupole_coupling_size_MHz": 24.9, "highest_NQR_line_MHz": 7.3}}}, "ground_state": {"method": "r²SCAN", "program": "dft", "energy_above_hull_meV_per_atom": 0, "magnetic_order": "none"}, "notes_on_the_results": {"notes": ["By Löwdin's projections in the DFT code, Ir's d orbitals hold 8.16 electrons, and dxy + dx²−y² − (dxz + dyz)/2 − dz² is +0.13, with z along the axis of Vzz. These counts move charge from anions to cations, so they compare only between sites with like neighbours, and to about 0.03 electron. A positive imbalance makes Vzz more positive, but uneven p orbitals, which aren't counted, often outweigh it.", "The gradient at Ir is less sure than the known error says.", "At La and Zn, a coarser mesh of k-points may change the gradient by up to a quarter, or by 0.04 × 10²¹ V/m² where it is small.", "Where the asymmetry is near 1, Vzz's sign and axis say little."]}, "run_times": {"this_property": ["r²SCAN single point with electric field gradients (10 atoms, 1,920 k-points): 78 s on 16 vCPUs (Intel Xeon).", "r²SCAN single point with electric field gradients on a coarser k-mesh as a check (10 atoms, 810 k-points): 2.2 min on 4 vCPUs (Intel Xeon).", "r²SCAN single point (10 atoms, 405 k-points): 21 s on 16 vCPUs (AMD EPYC).", "Together these used 35 vCPU-minutes."]}}